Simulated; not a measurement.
{"formula": "SrSb2Te4", "space_group": "Cmcm", "property": "Mössbauer parameters", "of": {"nucleus": "121Sb"}, "method": {"name": "r²SCAN+rVV10", "program": "dft", "known_error": "In our tests its isomer shifts missed 16 measured ones by 0.5 mm/s on average, and its quadrupole couplings missed 83 measured ones of various elements, three of them Sb's, by 10% in the median."}, "notes": ["The parameters are for atoms at rest. Velocities are for the γ ray of 37.13 keV. The coupling is eQVzz, for the ground level's tabulated quadrupole moment Q of −543 mb (Stone, IAEA, INDC(NDS)-0833, 2021).", "The isomer shift is against InSb, from the density at the nucleus by a straight line that is fitted to the measured shifts of 16 sites. In our tests that line put InSb itself at +0.47 mm/s, and not at zero. How well it ranks similar crystals hasn't been tested.", "Spin–orbit coupling is left out, which can move the gradients at and beside Sb and Te. In our tests it moved some heavy elements' by next to nothing, and Bi's in Bi₂Se₃ by over half.", "The remaining notes are on the crystal's structure and ground state.", "Without spin–orbit coupling, a narrow gap in r²SCAN+rVV10 of a compound of Sb, Te, Hg or Tl can be too wide as well as too narrow.", "With spin–orbit coupling a gap in r²SCAN+rVV10 is usually too narrow, so it needn't be nearer the real one than the gap without."], "structure": {"cell": {"a": 4.39, "b": 14.33, "c": 15.15}, "sites": [["Sr", "4c", 0, 0.1103, 0.25], ["Sb", "8f", 0, 0.3655, 0.0685], ["Te", "4a", 0, 0, 0], ["Te", "4c", 0, 0.4453, 0.25], ["Te", "8f", 0, 0.2728, 0.615]], "relaxed_in": "r²SCAN+rVV10", "starting_structure": "a calculated one from the Alexandria database"}, "values": {"sites": {"Sb": {"isomer_shift_mm_per_s": -6.5, "quadrupole_coupling_mm_per_s": 1.87, "Vzz_1e21_V_per_m2": -4.26, "asymmetry": 0.08, "Vzz_axis": "towards a neighbouring Te"}}}, "ground_state": {"method": "r²SCAN+rVV10", "program": "dft", "energy_above_hull_meV_per_atom": 84, "magnetic_order": "none"}, "notes_on_the_results": {"notes": ["By Löwdin's projections, Sb's valence shell holds 1.92 s and 2.66 p electrons, of which the p orbital along the axis of Vzz holds 0.90 electrons, and the two across it 0.88 each on average. These counts move charge from anions to cations, so they compare only between sites with like neighbours, and to about 0.03 electron. In our tests an imbalance of under 0.2 electron followed the gradient poorly. In a few test crystals an s electron was worth about −19 mm/s of shift, and a p electron +1."]}, "run_times": {"this_property": ["r²SCAN+rVV10 single point with electric field gradients (14 atoms, 80 k-points): 42 s on 4 vCPUs (AMD EPYC).", "r²SCAN+rVV10 single point (14 atoms, 80 k-points): 54 s on 4 vCPUs (AMD EPYC).", "Together these used 6.4 vCPU-minutes."]}}